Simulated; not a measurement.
{"series": "A film of wurtzite AlN (0001), at the polar bulk's lattice, between Ti-ended TiN(111) electrodes", "what_changes": "the film's thickness", "about": "These values are gathered from the members' own records, and the series may have further members that aren't given here. A pair of members is compared in the methods that have both. The methods disagree on it if two put it in opposite orders, each by more than any stated margin, and it's otherwise too close to tell if one is within that margin. Signs are counted likewise. A percentage is null where the mean size is within the margin. Agreement between methods doesn't show that they're right.", "quantities": [{"quantity": "the electron barrier at the top electrode, with the polarisation pointing towards it, with HSE06's band edges, in eV", "methods_and_checks": ["Each is a shorted, periodic stack at 0 K, relaxed in r²SCAN+rVV10 in VASP from one domain, with interfaces that the learned potential PET-MAD proposed. The other methods are single points on that structure. The electrodes are strained onto the film, by amounts and in cells that can differ between members. An alloy is one ordered arrangement. A stack with an electrode of pure Fe, Co or Ni has collinear spin, and any other has no spin, even if it's magnetic. A barrier is the distance from the Fermi level to the film's band edge, extrapolated to its outermost cations along the straight line of the electrostatic potential at its middle's atoms, whose slope is the field. In a polar (001) fluorite that line is fitted with a tail from each face, which falls to 31% a plane, so its field is the one that the middle would have without the faces' distortions. The values with HSE06's edges are r²SCAN+rVV10's, moved by HSE06's shift of the edge in the film's bulk, so for one bulk their changes are r²SCAN+rVV10's own. These ideal interfaces miss our marks against measured ones, which are rough, oxidised and full of defects. Our 52 barriers with HSE06's edges are a mean of 0.6 eV (28%) off, counting three that we couldn't calculate as wholly wrong, and their changes between electrodes 0.47 eV (94%), with 71% of signs right. In GaN the Fermi level always came out too near the valence band, by up to 1.2 eV. In our own tests, HSE06 in the whole stack differed from its edges alone by a mean of 0.15 eV, and by up to 0.7 (25%). An electrode twice as thick moved two stacks' barriers by up to 0.07 eV (3%), and Quantum ESPRESSO matched VASP's PBEsol barriers to a mean of 0.01 eV (under 1%). Faces of nearly the same energy can have very different barriers, and the search can miss a lower one. Between HfO₂, Hf₀.₅Zr₀.₅O₂ and ZrO₂ on one electrode, beyond the usual shift between those films, 30% of the barriers differed by over 0.25 eV (14% of their mean), and the worst by 2.5 eV, which can reverse the change on switching. So such a difference may come from the face that was found, and not from the film or electrode."], "members": [{"member": "6 cation planes", "note": "The film is reconstructed at the face that the polarisation points towards, which can move a barrier by several tenths of an eV. It has doubts on spin.", "HSE06's edges on r²SCAN+rVV10's line-up": 2.54}, {"member": "8 cation planes", "note": "The film is reconstructed at the face that the polarisation points towards, which can move a barrier by several tenths of an eV. It has doubts on spin.", "HSE06's edges on r²SCAN+rVV10's line-up": 2.58}, {"member": "10 cation planes", "note": "The film is reconstructed at the face that the polarisation points towards, which can move a barrier by several tenths of an eV. It has doubts on spin.", "HSE06's edges on r²SCAN+rVV10's line-up": 2.61}, {"member": "12 cation planes", "note": "The film is reconstructed at the face that the polarisation points towards, which can move a barrier by several tenths of an eV. It has doubts on spin.", "HSE06's edges on r²SCAN+rVV10's line-up": 2.58}, {"member": "16 cation planes", "note": "The film is reconstructed at the face that the polarisation points towards, which can move a barrier by several tenths of an eV. It has doubts on spin.", "HSE06's edges on r²SCAN+rVV10's line-up": 2.59}]}, {"quantity": "the electron barrier at the top electrode, with the polarisation pointing towards it, in eV", "methods_and_checks": ["Each is a shorted, periodic stack at 0 K, relaxed in r²SCAN+rVV10 in VASP from one domain, with interfaces that the learned potential PET-MAD proposed. The other methods are single points on that structure. The electrodes are strained onto the film, by amounts and in cells that can differ between members. An alloy is one ordered arrangement. A stack with an electrode of pure Fe, Co or Ni has collinear spin, and any other has no spin, even if it's magnetic. A barrier is the distance from the Fermi level to the film's band edge, extrapolated to its outermost cations along the straight line of the electrostatic potential at its middle's atoms, whose slope is the field. In a polar (001) fluorite that line is fitted with a tail from each face, which falls to 31% a plane, so its field is the one that the middle would have without the faces' distortions. These ideal interfaces miss our marks against measured ones, which are rough, oxidised and full of defects. Our 52 barriers with HSE06's edges are a mean of 0.6 eV (28%) off, counting three that we couldn't calculate as wholly wrong, and their changes between electrodes 0.47 eV (94%), with 71% of signs right. In GaN the Fermi level always came out too near the valence band, by up to 1.2 eV. In our own tests, HSE06 in the whole stack differed from its edges alone by a mean of 0.15 eV, and by up to 0.7 (25%). An electrode twice as thick moved two stacks' barriers by up to 0.07 eV (3%), and Quantum ESPRESSO matched VASP's PBEsol barriers to a mean of 0.01 eV (under 1%). Faces of nearly the same energy can have very different barriers, and the search can miss a lower one. Between HfO₂, Hf₀.₅Zr₀.₅O₂ and ZrO₂ on one electrode, beyond the usual shift between those films, 30% of the barriers differed by over 0.25 eV (14% of their mean), and the worst by 2.5 eV, which can reverse the change on switching. So such a difference may come from the face that was found, and not from the film or electrode."], "members": [{"member": "6 cation planes", "note": "The film is reconstructed at the face that the polarisation points towards, which can move a barrier by several tenths of an eV. It has doubts on spin.", "r²SCAN+rVV10": 2.45, "PBEsol": 2.05, "LDA": 2.15, "RPBE": 2.13, "TASK": 3.2}, {"member": "8 cation planes", "note": "The film is reconstructed at the face that the polarisation points towards, which can move a barrier by several tenths of an eV. It has doubts on spin.", "r²SCAN+rVV10": 2.49, "PBEsol": 2.09, "LDA": 2.19, "RPBE": 2.17, "TASK": 3.25}, {"member": "10 cation planes", "note": "The film is reconstructed at the face that the polarisation points towards, which can move a barrier by several tenths of an eV. It has doubts on spin.", "r²SCAN+rVV10": 2.52, "PBEsol": 2.12, "LDA": 2.21, "RPBE": 2.2, "TASK": 3.29}, {"member": "12 cation planes", "note": "The film is reconstructed at the face that the polarisation points towards, which can move a barrier by several tenths of an eV. It has doubts on spin.", "r²SCAN+rVV10": 2.49, "PBEsol": 2.08, "LDA": 2.19, "RPBE": 2.17, "TASK": 3.25}, {"member": "16 cation planes", "note": "The film is reconstructed at the face that the polarisation points towards, which can move a barrier by several tenths of an eV. It has doubts on spin.", "r²SCAN+rVV10": 2.49, "PBEsol": 2.09, "LDA": 2.19, "RPBE": 2.18, "TASK": 3.26}], "agreement": {"margin": 0.05, "all methods": {"on_each_member's_sign": {"agree": 5, "disagree": 0}, "on_each_pair's_order": {"agree": 1, "disagree": 0, "too_close_to_tell": 9}}, "PBEsol against r²SCAN+rVV10": {"on_each_member's_sign": {"agree": 5, "disagree": 0}, "on_each_pair's_order": {"agree": 1, "disagree": 0, "too_close_to_tell": 9}, "mean_difference": -0.402, "mean_absolute_difference_as_percent_of_the_mean_size": 16.2, "mean_absolute_difference_in_changes_between_members_as_percent_of_their_mean_size": null}, "LDA against r²SCAN+rVV10": {"on_each_member's_sign": {"agree": 5, "disagree": 0}, "on_each_pair's_order": {"agree": 1, "disagree": 0, "too_close_to_tell": 9}, "mean_difference": -0.302, "mean_absolute_difference_as_percent_of_the_mean_size": 12.1, "mean_absolute_difference_in_changes_between_members_as_percent_of_their_mean_size": null}, "RPBE against r²SCAN+rVV10": {"on_each_member's_sign": {"agree": 5, "disagree": 0}, "on_each_pair's_order": {"agree": 1, "disagree": 0, "too_close_to_tell": 9}, "mean_difference": -0.318, "mean_absolute_difference_as_percent_of_the_mean_size": 12.8, "mean_absolute_difference_in_changes_between_members_as_percent_of_their_mean_size": null}, "TASK against r²SCAN+rVV10": {"on_each_member's_sign": {"agree": 5, "disagree": 0}, "on_each_pair's_order": {"agree": 1, "disagree": 0, "too_close_to_tell": 9}, "mean_difference": 0.762, "mean_absolute_difference_as_percent_of_the_mean_size": 30.6, "mean_absolute_difference_in_changes_between_members_as_percent_of_their_mean_size": null}}}, {"quantity": "the electron barrier at the top electrode, with the polarisation pointing away from it, with HSE06's band edges, in eV", "methods_and_checks": ["Each is a shorted, periodic stack at 0 K, relaxed in r²SCAN+rVV10 in VASP from one domain, with interfaces that the learned potential PET-MAD proposed. The other methods are single points on that structure. The electrodes are strained onto the film, by amounts and in cells that can differ between members. An alloy is one ordered arrangement. A stack with an electrode of pure Fe, Co or Ni has collinear spin, and any other has no spin, even if it's magnetic. A barrier is the distance from the Fermi level to the film's band edge, extrapolated to its outermost cations along the straight line of the electrostatic potential at its middle's atoms, whose slope is the field. In a polar (001) fluorite that line is fitted with a tail from each face, which falls to 31% a plane, so its field is the one that the middle would have without the faces' distortions. The values with HSE06's edges are r²SCAN+rVV10's, moved by HSE06's shift of the edge in the film's bulk, so for one bulk their changes are r²SCAN+rVV10's own. These ideal interfaces miss our marks against measured ones, which are rough, oxidised and full of defects. Our 52 barriers with HSE06's edges are a mean of 0.6 eV (28%) off, counting three that we couldn't calculate as wholly wrong, and their changes between electrodes 0.47 eV (94%), with 71% of signs right. In GaN the Fermi level always came out too near the valence band, by up to 1.2 eV. In our own tests, HSE06 in the whole stack differed from its edges alone by a mean of 0.15 eV, and by up to 0.7 (25%). An electrode twice as thick moved two stacks' barriers by up to 0.07 eV (3%), and Quantum ESPRESSO matched VASP's PBEsol barriers to a mean of 0.01 eV (under 1%). Faces of nearly the same energy can have very different barriers, and the search can miss a lower one. Between HfO₂, Hf₀.₅Zr₀.₅O₂ and ZrO₂ on one electrode, beyond the usual shift between those films, 30% of the barriers differed by over 0.25 eV (14% of their mean), and the worst by 2.5 eV, which can reverse the change on switching. So such a difference may come from the face that was found, and not from the film or electrode."], "members": [{"member": "6 cation planes", "note": "The film is reconstructed at the face that the polarisation points towards, which can move a barrier by several tenths of an eV. It has doubts on spin.", "HSE06's edges on r²SCAN+rVV10's line-up": 2.23}, {"member": "8 cation planes", "note": "The film is reconstructed at the face that the polarisation points towards, which can move a barrier by several tenths of an eV. It has doubts on spin.", "HSE06's edges on r²SCAN+rVV10's line-up": 2.21}, {"member": "10 cation planes", "note": "The film is reconstructed at the face that the polarisation points towards, which can move a barrier by several tenths of an eV. It has doubts on spin.", "HSE06's edges on r²SCAN+rVV10's line-up": 2.2}, {"member": "12 cation planes", "note": "The film is reconstructed at the face that the polarisation points towards, which can move a barrier by several tenths of an eV. It has doubts on spin.", "HSE06's edges on r²SCAN+rVV10's line-up": 2.21}, {"member": "16 cation planes", "note": "The film is reconstructed at the face that the polarisation points towards, which can move a barrier by several tenths of an eV. It has doubts on spin.", "HSE06's edges on r²SCAN+rVV10's line-up": 2.21}]}, {"quantity": "the electron barrier at the top electrode, with the polarisation pointing away from it, in eV", "methods_and_checks": ["Each is a shorted, periodic stack at 0 K, relaxed in r²SCAN+rVV10 in VASP from one domain, with interfaces that the learned potential PET-MAD proposed. The other methods are single points on that structure. The electrodes are strained onto the film, by amounts and in cells that can differ between members. An alloy is one ordered arrangement. A stack with an electrode of pure Fe, Co or Ni has collinear spin, and any other has no spin, even if it's magnetic. A barrier is the distance from the Fermi level to the film's band edge, extrapolated to its outermost cations along the straight line of the electrostatic potential at its middle's atoms, whose slope is the field. In a polar (001) fluorite that line is fitted with a tail from each face, which falls to 31% a plane, so its field is the one that the middle would have without the faces' distortions. These ideal interfaces miss our marks against measured ones, which are rough, oxidised and full of defects. Our 52 barriers with HSE06's edges are a mean of 0.6 eV (28%) off, counting three that we couldn't calculate as wholly wrong, and their changes between electrodes 0.47 eV (94%), with 71% of signs right. In GaN the Fermi level always came out too near the valence band, by up to 1.2 eV. In our own tests, HSE06 in the whole stack differed from its edges alone by a mean of 0.15 eV, and by up to 0.7 (25%). An electrode twice as thick moved two stacks' barriers by up to 0.07 eV (3%), and Quantum ESPRESSO matched VASP's PBEsol barriers to a mean of 0.01 eV (under 1%). Faces of nearly the same energy can have very different barriers, and the search can miss a lower one. Between HfO₂, Hf₀.₅Zr₀.₅O₂ and ZrO₂ on one electrode, beyond the usual shift between those films, 30% of the barriers differed by over 0.25 eV (14% of their mean), and the worst by 2.5 eV, which can reverse the change on switching. So such a difference may come from the face that was found, and not from the film or electrode."], "members": [{"member": "6 cation planes", "note": "The film is reconstructed at the face that the polarisation points towards, which can move a barrier by several tenths of an eV. It has doubts on spin.", "r²SCAN+rVV10": 2.13, "PBEsol": 1.83, "LDA": 1.95, "RPBE": 1.87, "TASK": 2.75}, {"member": "8 cation planes", "note": "The film is reconstructed at the face that the polarisation points towards, which can move a barrier by several tenths of an eV. It has doubts on spin.", "r²SCAN+rVV10": 2.12, "PBEsol": 1.82, "LDA": 1.94, "RPBE": 1.85, "TASK": 2.73}, {"member": "10 cation planes", "note": "The film is reconstructed at the face that the polarisation points towards, which can move a barrier by several tenths of an eV. It has doubts on spin.", "r²SCAN+rVV10": 2.11, "PBEsol": 1.81, "LDA": 1.92, "RPBE": 1.83, "TASK": 2.71}, {"member": "12 cation planes", "note": "The film is reconstructed at the face that the polarisation points towards, which can move a barrier by several tenths of an eV. It has doubts on spin.", "r²SCAN+rVV10": 2.11, "PBEsol": 1.81, "LDA": 1.93, "RPBE": 1.85, "TASK": 2.72}, {"member": "16 cation planes", "note": "The film is reconstructed at the face that the polarisation points towards, which can move a barrier by several tenths of an eV. It has doubts on spin.", "r²SCAN+rVV10": 2.12, "PBEsol": 1.82, "LDA": 1.93, "RPBE": 1.85, "TASK": 2.72}], "agreement": {"margin": 0.05, "all methods": {"on_each_member's_sign": {"agree": 5, "disagree": 0}, "on_each_pair's_order": {"agree": 0, "disagree": 0, "too_close_to_tell": 10}}, "PBEsol against r²SCAN+rVV10": {"on_each_member's_sign": {"agree": 5, "disagree": 0}, "on_each_pair's_order": {"agree": 0, "disagree": 0, "too_close_to_tell": 10}, "mean_difference": -0.3, "mean_absolute_difference_as_percent_of_the_mean_size": 14.2, "mean_absolute_difference_in_changes_between_members_as_percent_of_their_mean_size": null}, "LDA against r²SCAN+rVV10": {"on_each_member's_sign": {"agree": 5, "disagree": 0}, "on_each_pair's_order": {"agree": 0, "disagree": 0, "too_close_to_tell": 10}, "mean_difference": -0.184, "mean_absolute_difference_as_percent_of_the_mean_size": 8.7, "mean_absolute_difference_in_changes_between_members_as_percent_of_their_mean_size": null}, "RPBE against r²SCAN+rVV10": {"on_each_member's_sign": {"agree": 5, "disagree": 0}, "on_each_pair's_order": {"agree": 0, "disagree": 0, "too_close_to_tell": 10}, "mean_difference": -0.268, "mean_absolute_difference_as_percent_of_the_mean_size": 12.7, "mean_absolute_difference_in_changes_between_members_as_percent_of_their_mean_size": null}, "TASK against r²SCAN+rVV10": {"on_each_member's_sign": {"agree": 5, "disagree": 0}, "on_each_pair's_order": {"agree": 0, "disagree": 0, "too_close_to_tell": 10}, "mean_difference": 0.608, "mean_absolute_difference_as_percent_of_the_mean_size": 28.7, "mean_absolute_difference_in_changes_between_members_as_percent_of_their_mean_size": null}}}, {"quantity": "the upward polarisation in the film's middle, as a share of the bulk's at the same strain, after relaxing from the upward state", "methods_and_checks": ["Each is a shorted, periodic stack at 0 K, relaxed in r²SCAN+rVV10 in VASP from one domain, with interfaces that the learned potential PET-MAD proposed. The other methods are single points on that structure. The electrodes are strained onto the film, by amounts and in cells that can differ between members. An alloy is one ordered arrangement. A stack with an electrode of pure Fe, Co or Ni has collinear spin, and any other has no spin, even if it's magnetic. The barriers' changes on switching also miss our mark. Eight are a mean of 0.7 eV (130%) from measured ones, which is worse than guessing no change. SrRuO₃'s screening length on BaTiO₃ is 2.1 and 3.4 times two measured ones. An electrode twice as thick moved two stacks' changes by 0.05 eV (14 and 10%). Faces of nearly the same energy can have very different barriers, and the search can miss a lower one. Between HfO₂, Hf₀.₅Zr₀.₅O₂ and ZrO₂ on one electrode, beyond the usual shift between those films, 30% of the barriers differed by over 0.25 eV (14% of their mean), and the worst by 2.5 eV, which can reverse the change on switching. So such a difference may come from the face that was found, and not from the film or electrode."], "members": [{"member": "6 cation planes", "note": "The film is reconstructed at the face that the polarisation points towards, which can move a barrier by several tenths of an eV. It has doubts on spin.", "r²SCAN+rVV10": 1.01}, {"member": "8 cation planes", "note": "The film is reconstructed at the face that the polarisation points towards, which can move a barrier by several tenths of an eV. It has doubts on spin.", "r²SCAN+rVV10": 1.01}, {"member": "10 cation planes", "note": "The film is reconstructed at the face that the polarisation points towards, which can move a barrier by several tenths of an eV. It has doubts on spin.", "r²SCAN+rVV10": 1.01}, {"member": "12 cation planes", "note": "The film is reconstructed at the face that the polarisation points towards, which can move a barrier by several tenths of an eV. It has doubts on spin.", "r²SCAN+rVV10": 1.0}, {"member": "16 cation planes", "note": "The film is reconstructed at the face that the polarisation points towards, which can move a barrier by several tenths of an eV. It has doubts on spin.", "r²SCAN+rVV10": 1.0}]}, {"quantity": "the top electrode's electron barrier with the polarisation pointing away from it, less that with it pointing towards it, in eV", "methods_and_checks": ["Each is a shorted, periodic stack at 0 K, relaxed in r²SCAN+rVV10 in VASP from one domain, with interfaces that the learned potential PET-MAD proposed. The other methods are single points on that structure. The electrodes are strained onto the film, by amounts and in cells that can differ between members. An alloy is one ordered arrangement. A stack with an electrode of pure Fe, Co or Ni has collinear spin, and any other has no spin, even if it's magnetic. A barrier is the distance from the Fermi level to the film's band edge, extrapolated to its outermost cations along the straight line of the electrostatic potential at its middle's atoms, whose slope is the field. In a polar (001) fluorite that line is fitted with a tail from each face, which falls to 31% a plane, so its field is the one that the middle would have without the faces' distortions. A cubic electrode on a perovskite starts from one registry in both polarities, and otherwise each polarity has its own lowest interfaces. A change in their bonding can outweigh the imperfect screening, and reverse the sign. The barriers' changes on switching also miss our mark. Eight are a mean of 0.7 eV (130%) from measured ones, which is worse than guessing no change. SrRuO₃'s screening length on BaTiO₃ is 2.1 and 3.4 times two measured ones. An electrode twice as thick moved two stacks' changes by 0.05 eV (14 and 10%). Faces of nearly the same energy can have very different barriers, and the search can miss a lower one. Between HfO₂, Hf₀.₅Zr₀.₅O₂ and ZrO₂ on one electrode, beyond the usual shift between those films, 30% of the barriers differed by over 0.25 eV (14% of their mean), and the worst by 2.5 eV, which can reverse the change on switching. So such a difference may come from the face that was found, and not from the film or electrode."], "members": [{"member": "6 cation planes", "note": "The film is reconstructed at the face that the polarisation points towards, which can move a barrier by several tenths of an eV. It has doubts on spin.", "r²SCAN+rVV10": -0.31, "PBEsol": -0.22, "LDA": -0.21, "RPBE": -0.27, "TASK": -0.45}, {"member": "8 cation planes", "note": "The film is reconstructed at the face that the polarisation points towards, which can move a barrier by several tenths of an eV. It has doubts on spin.", "r²SCAN+rVV10": -0.37, "PBEsol": -0.28, "LDA": -0.26, "RPBE": -0.32, "TASK": -0.53}, {"member": "10 cation planes", "note": "The film is reconstructed at the face that the polarisation points towards, which can move a barrier by several tenths of an eV. It has doubts on spin.", "r²SCAN+rVV10": -0.41, "PBEsol": -0.31, "LDA": -0.29, "RPBE": -0.37, "TASK": -0.57}, {"member": "12 cation planes", "note": "The film is reconstructed at the face that the polarisation points towards, which can move a barrier by several tenths of an eV. It has doubts on spin.", "r²SCAN+rVV10": -0.38, "PBEsol": -0.27, "LDA": -0.25, "RPBE": -0.33, "TASK": -0.53}, {"member": "16 cation planes", "note": "The film is reconstructed at the face that the polarisation points towards, which can move a barrier by several tenths of an eV. It has doubts on spin.", "r²SCAN+rVV10": -0.38, "PBEsol": -0.28, "LDA": -0.26, "RPBE": -0.33, "TASK": -0.54}], "agreement": {"margin": 0.05, "all methods": {"on_each_member's_sign": {"agree": 5, "disagree": 0}, "on_each_pair's_order": {"agree": 1, "disagree": 0, "too_close_to_tell": 9}}, "PBEsol against r²SCAN+rVV10": {"on_each_member's_sign": {"agree": 5, "disagree": 0}, "on_each_pair's_order": {"agree": 3, "disagree": 0, "too_close_to_tell": 7}, "mean_difference": 0.098, "mean_absolute_difference_as_percent_of_the_mean_size": 26.5, "mean_absolute_difference_in_changes_between_members_as_percent_of_their_mean_size": null}, "LDA against r²SCAN+rVV10": {"on_each_member's_sign": {"agree": 5, "disagree": 0}, "on_each_pair's_order": {"agree": 1, "disagree": 0, "too_close_to_tell": 9}, "mean_difference": 0.116, "mean_absolute_difference_as_percent_of_the_mean_size": 31.4, "mean_absolute_difference_in_changes_between_members_as_percent_of_their_mean_size": null}, "RPBE against r²SCAN+rVV10": {"on_each_member's_sign": {"agree": 5, "disagree": 0}, "on_each_pair's_order": {"agree": 3, "disagree": 0, "too_close_to_tell": 7}, "mean_difference": 0.046, "mean_absolute_difference_as_percent_of_the_mean_size": 12.4, "mean_absolute_difference_in_changes_between_members_as_percent_of_their_mean_size": null}, "TASK against r²SCAN+rVV10": {"on_each_member's_sign": {"agree": 5, "disagree": 0}, "on_each_pair's_order": {"agree": 4, "disagree": 0, "too_close_to_tell": 6}, "mean_difference": -0.154, "mean_absolute_difference_as_percent_of_the_mean_size": 41.6, "mean_absolute_difference_in_changes_between_members_as_percent_of_their_mean_size": null}}}, {"quantity": "the top electrode's effective screening length, in Å", "methods_and_checks": ["Each is a shorted, periodic stack at 0 K, relaxed in r²SCAN+rVV10 in VASP from one domain, with interfaces that the learned potential PET-MAD proposed. The other methods are single points on that structure. The electrodes are strained onto the film, by amounts and in cells that can differ between members. An alloy is one ordered arrangement. A stack with an electrode of pure Fe, Co or Ni has collinear spin, and any other has no spin, even if it's magnetic. A barrier is the distance from the Fermi level to the film's band edge, extrapolated to its outermost cations along the straight line of the electrostatic potential at its middle's atoms, whose slope is the field. In a polar (001) fluorite that line is fitted with a tail from each face, which falls to 31% a plane, so its field is the one that the middle would have without the faces' distortions. The effective screening length is ε₀ times the barrier's change on switching, over the displacement field's. A cubic electrode on a perovskite starts from one registry in both polarities, and otherwise each polarity has its own lowest interfaces. A change in their bonding can outweigh the imperfect screening, and reverse the sign. The barriers' changes on switching also miss our mark. Eight are a mean of 0.7 eV (130%) from measured ones, which is worse than guessing no change. SrRuO₃'s screening length on BaTiO₃ is 2.1 and 3.4 times two measured ones. An electrode twice as thick moved two stacks' changes by 0.05 eV (14 and 10%). Faces of nearly the same energy can have very different barriers, and the search can miss a lower one. Between HfO₂, Hf₀.₅Zr₀.₅O₂ and ZrO₂ on one electrode, beyond the usual shift between those films, 30% of the barriers differed by over 0.25 eV (14% of their mean), and the worst by 2.5 eV, which can reverse the change on switching. So such a difference may come from the face that was found, and not from the film or electrode."], "members": [{"member": "6 cation planes", "note": "The film is reconstructed at the face that the polarisation points towards, which can move a barrier by several tenths of an eV. It has doubts on spin.", "r²SCAN+rVV10": -0.01}, {"member": "8 cation planes", "note": "The film is reconstructed at the face that the polarisation points towards, which can move a barrier by several tenths of an eV. It has doubts on spin.", "r²SCAN+rVV10": -0.012}, {"member": "10 cation planes", "note": "The film is reconstructed at the face that the polarisation points towards, which can move a barrier by several tenths of an eV. It has doubts on spin.", "r²SCAN+rVV10": -0.013}, {"member": "12 cation planes", "note": "The film is reconstructed at the face that the polarisation points towards, which can move a barrier by several tenths of an eV. It has doubts on spin.", "r²SCAN+rVV10": -0.012}, {"member": "16 cation planes", "note": "The film is reconstructed at the face that the polarisation points towards, which can move a barrier by several tenths of an eV. It has doubts on spin.", "r²SCAN+rVV10": -0.012}]}, {"quantity": "the field along the polarisation, in MV/cm", "methods_and_checks": ["Each is a shorted, periodic stack at 0 K, relaxed in r²SCAN+rVV10 in VASP from one domain, with interfaces that the learned potential PET-MAD proposed. The other methods are single points on that structure. The electrodes are strained onto the film, by amounts and in cells that can differ between members. An alloy is one ordered arrangement. A stack with an electrode of pure Fe, Co or Ni has collinear spin, and any other has no spin, even if it's magnetic. A barrier is the distance from the Fermi level to the film's band edge, extrapolated to its outermost cations along the straight line of the electrostatic potential at its middle's atoms, whose slope is the field. In a polar (001) fluorite that line is fitted with a tail from each face, which falls to 31% a plane, so its field is the one that the middle would have without the faces' distortions. A cubic electrode on a perovskite starts from one registry in both polarities, and otherwise each polarity has its own lowest interfaces. A change in their bonding can outweigh the imperfect screening, and reverse the sign. The barriers' changes on switching also miss our mark. Eight are a mean of 0.7 eV (130%) from measured ones, which is worse than guessing no change. SrRuO₃'s screening length on BaTiO₃ is 2.1 and 3.4 times two measured ones. An electrode twice as thick moved two stacks' changes by 0.05 eV (14 and 10%). Faces of nearly the same energy can have very different barriers, and the search can miss a lower one. Between HfO₂, Hf₀.₅Zr₀.₅O₂ and ZrO₂ on one electrode, beyond the usual shift between those films, 30% of the barriers differed by over 0.25 eV (14% of their mean), and the worst by 2.5 eV, which can reverse the change on switching. So such a difference may come from the face that was found, and not from the film or electrode."], "members": [{"member": "6 cation planes", "note": "The film is reconstructed at the face that the polarisation points towards, which can move a barrier by several tenths of an eV. It has doubts on spin.", "r²SCAN+rVV10": 2.51, "PBEsol": 1.79, "LDA": 1.66, "RPBE": 2.14, "TASK": 3.6}, {"member": "8 cation planes", "note": "The film is reconstructed at the face that the polarisation points towards, which can move a barrier by several tenths of an eV. It has doubts on spin.", "r²SCAN+rVV10": 2.13, "PBEsol": 1.58, "LDA": 1.46, "RPBE": 1.84, "TASK": 3.01}, {"member": "10 cation planes", "note": "The film is reconstructed at the face that the polarisation points towards, which can move a barrier by several tenths of an eV. It has doubts on spin.", "r²SCAN+rVV10": 1.83, "PBEsol": 1.39, "LDA": 1.31, "RPBE": 1.64, "TASK": 2.55}, {"member": "12 cation planes", "note": "The film is reconstructed at the face that the polarisation points towards, which can move a barrier by several tenths of an eV. It has doubts on spin.", "r²SCAN+rVV10": 1.37, "PBEsol": 0.99, "LDA": 0.92, "RPBE": 1.19, "TASK": 1.95}, {"member": "16 cation planes", "note": "The film is reconstructed at the face that the polarisation points towards, which can move a barrier by several tenths of an eV. It has doubts on spin.", "r²SCAN+rVV10": 1.01, "PBEsol": 0.74, "LDA": 0.69, "RPBE": 0.88, "TASK": 1.44}], "agreement": {"margin": 0.3, "all methods": {"on_each_member's_sign": {"agree": 5, "disagree": 0}, "on_each_pair's_order": {"agree": 7, "disagree": 0, "too_close_to_tell": 3}}, "PBEsol against r²SCAN+rVV10": {"on_each_member's_sign": {"agree": 5, "disagree": 0}, "on_each_pair's_order": {"agree": 7, "disagree": 0, "too_close_to_tell": 3}, "mean_difference": -0.472, "mean_absolute_difference_as_percent_of_the_mean_size": 26.7, "mean_absolute_difference_in_changes_between_members_as_percent_of_their_mean_size": 28.5}, "LDA against r²SCAN+rVV10": {"on_each_member's_sign": {"agree": 5, "disagree": 0}, "on_each_pair's_order": {"agree": 7, "disagree": 0, "too_close_to_tell": 3}, "mean_difference": -0.562, "mean_absolute_difference_as_percent_of_the_mean_size": 31.8, "mean_absolute_difference_in_changes_between_members_as_percent_of_their_mean_size": 34.0}, "RPBE against r²SCAN+rVV10": {"on_each_member's_sign": {"agree": 5, "disagree": 0}, "on_each_pair's_order": {"agree": 8, "disagree": 0, "too_close_to_tell": 2}, "mean_difference": -0.232, "mean_absolute_difference_as_percent_of_the_mean_size": 13.1, "mean_absolute_difference_in_changes_between_members_as_percent_of_their_mean_size": 15.7}, "TASK against r²SCAN+rVV10": {"on_each_member's_sign": {"agree": 5, "disagree": 0}, "on_each_pair's_order": {"agree": 9, "disagree": 0, "too_close_to_tell": 1}, "mean_difference": 0.74, "mean_absolute_difference_as_percent_of_the_mean_size": 41.8, "mean_absolute_difference_in_changes_between_members_as_percent_of_their_mean_size": 43.1}}}]}